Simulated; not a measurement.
{"material": "amorphous Si₉₁H₉ at 2.364 g/cm³", "nominal_atomic_percent": {"H": 9.0, "Si": 91.0}, "how_its_cells_were_made": "Learned potentials (NEPs) cooled 6 melts of about 110 atoms (starting temperature 2000 to 2100 K) at 4.4 to 280 K/ps, at the stated density. Of several coolings of each, the amorphous one of lowest energy was annealed by the learned potential PET-MAD. The amorphous ones were 5 from NEP89 and 1 from the NEP fitted to PBEsol. VASP, in r²SCAN+rVV10 without spin, then relaxed each glass's atoms at 0 K. Springs hindered gas molecules from forming while it was hot. The density is an input. So fast a quench leaves far more dangling bonds than a real film has, and the composition may really crystallise or unmix.", "cell": "Number 2 of 6. One cell's values scatter about the glass's.", "atoms_in_the_cell": {"H": 10, "Si": 99}, "structure": {"method": "A learned potential's quench, last relaxed in r²SCAN+rVV10 by our DFT code.", "cubic_cell_side_angstrom": 12.515, "positions_angstrom": {"H": [[9.14, 4.26, 12.11], [5.45, 10.01, 11.76], [6.17, 6.96, 11.09], [9.96, 8.95, 2.39], [10.21, 6.4, 7.07], [10.32, 0.0, 10.3], [11.23, 1.65, 11.26], [12.24, 0.27, 1.27], [11.02, 3.52, 12.03], [7.46, 6.96, 0.63]], "Si": [[6.55, 4.1, 1.38], [12.15, 10.08, 4.06], [0.26, 4.5, 5.71], [3.95, 0.34, 12.04], [3.22, 2.31, 0.48], [11.22, 11.42, 10.73], [5.69, 4.01, 10.57], [2.89, 6.49, 10.1], [3.09, 10.37, 5.9], [11.02, 2.85, 5.87], [3.54, 7.96, 0.66], [9.27, 7.57, 4.46], [6.42, 10.49, 4.0], [10.5, 4.76, 2.75], [8.85, 3.79, 5.87], [12.43, 8.7, 12.29], [0.87, 12.03, 11.0], [8.13, 9.94, 9.77], [9.1, 12.13, 2.18], [7.15, 5.95, 10.56], [2.17, 9.22, 11.81], [0.37, 4.66, 3.36], [9.48, 6.18, 11.21], [3.15, 7.94, 2.98], [12.26, 7.43, 1.67], [7.22, 6.26, 8.25], [5.47, 5.12, 7.06], [6.14, 10.31, 7.64], [4.77, 7.15, 5.9], [10.69, 5.97, 0.77], [0.97, 2.88, 0.42], [3.08, 5.85, 12.45], [0.79, 2.51, 2.73], [9.86, 2.64, 2.22], [5.18, 9.51, 5.74], [1.55, 1.19, 5.63], [10.82, 10.3, 0.15], [6.27, 1.98, 2.25], [9.15, 8.87, 6.36], [9.6, 2.22, 9.48], [1.65, 6.11, 1.9], [2.26, 9.64, 7.99], [8.02, 12.01, 0.12], [1.99, 9.94, 3.86], [2.27, 3.37, 6.13], [7.57, 8.5, 7.98], [11.63, 7.81, 3.95], [2.79, 2.89, 8.35], [9.1, 11.24, 6.16], [6.37, 5.14, 3.45], [9.27, 5.35, 7.58], [6.41, 1.8, 10.21], [10.05, 4.53, 9.6], [11.43, 1.88, 8.0], [4.62, 4.12, 0.11], [7.42, 8.41, 0.96], [8.22, 1.43, 3.39], [4.16, 4.31, 4.8], [2.32, 11.34, 0.14], [12.05, 1.31, 4.31], [5.61, 1.16, 5.59], [2.88, 6.37, 4.72], [7.68, 1.64, 8.31], [1.6, 11.71, 8.85], [5.45, 10.25, 9.84], [2.74, 11.6, 2.42], [5.88, 0.15, 0.86], [0.19, 0.11, 7.27], [7.94, 11.77, 8.14], [4.6, 2.23, 3.8], [8.66, 5.34, 4.16], [3.59, 0.11, 6.15], [5.51, 7.3, 3.66], [3.38, 0.61, 8.39], [0.64, 6.76, 5.48], [4.89, 0.05, 10.01], [11.43, 11.22, 5.98], [0.63, 8.05, 7.41], [2.82, 1.43, 2.66], [6.74, 2.97, 6.65], [5.35, 9.34, 0.63], [3.48, 8.82, 9.85], [5.02, 11.01, 2.22], [11.16, 0.73, 2.2], [8.36, 1.44, 11.41], [11.23, 9.32, 7.31], [7.5, 8.57, 3.25], [4.11, 4.73, 8.97], [7.46, 12.38, 4.92], [8.63, 9.8, 12.06], [12.31, 4.77, 9.79], [0.64, 6.81, 9.35], [11.28, 7.72, 10.52], [8.48, 3.2, 0.42], [10.53, 9.64, 9.46], [0.68, 2.79, 9.21], [0.21, 1.66, 11.17], [12.12, 4.56, 12.11], [10.5, 10.35, 2.42]]}}, "density": {"method": "It's an input.", "g_per_cm3": 2.36}, "pressure": {"method": "The static pressure at that density, in r²SCAN+rVV10 by our DFT code.", "known_error": "It was within 1.5 GPa of VASP's in 19 films. It depends on the quench, and isn't a prediction of a deposited film's stress.", "gpa": 3.3}, "thermal_conductivity": {"method": "Calculated by the harmonic theory of Allen and Feldman, in r²SCAN+rVV10 without spin, by our plane-wave PAW DFT code. That relaxed the cell's atoms again at its volume, to 0.003 eV/Å, and found its force constants by perturbation theory, at 500 eV and the k-point (¼, ¼, ¼). They were interpolated to 4×4×4 wavevectors. The long-ranged forces of the Born charges are left out in this cell, where the filled and empty levels at that k-point, which may be a defect's, lie within 0.5 eV, and the levels there are smeared by 0.05 eV. A mode's diffusivity sums its couplings to the others by the heat flux, and we gave that sum's delta function a Gaussian's standard deviation of 1.1 meV, which is four spacings of the lower half of the modes. The modes have Bose–Einstein statistics, and the structure is frozen at every temperature. Anharmonicity, the long free paths of sound waves, any electrons' heat and a film's interfaces are left out.", "known_error": "It failed its check, and can read far too low. For 17 films of silicon nitride, silicon and carbon at room temperature, it gave a median 0.7 of the measured value, and 0.4 to 1.0 for eight in ten. It told them apart no better than one constant does. Hydrogenated silicon came out at a third of the measured value, and a bulk diamond-like carbon at under a tenth. Three carbon films read 0.8 to 1.5 at room temperature, and 0.4 to 0.9 at 100 K.", "cautions": ["Some of these results are doubtful; see the notes after them."], "at_300_k_w_per_m_k": 0.688, "along_x_y_and_z_at_300_k_w_per_m_k": [0.712, 0.703, 0.649], "by_temperature_w_per_m_k": {"100 K": 0.417, "150 K": 0.543, "200 K": 0.616, "250 K": 0.66, "300 K": 0.688, "400 K": 0.719, "500 K": 0.735, "600 K": 0.744}, "notes_on_the_results": {"cautions": ["In this cell, halving or doubling the Gaussian changes the value at 100 K by 12%."]}}, "run_times": ["r²SCAN+rVV10 relaxation, perturbation theory and Allen–Feldman sums in our DFT code (109 atoms): 1,601 s on 16 vCPUs (AMD EPYC)."]}